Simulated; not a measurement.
{"formula": "YCo2Sn2", "space_group": "P2_1/m", "property": "magnetic moments under pressure", "method": {"name": "r²SCAN, from cells of slightly less and more volume with the shape and atoms relaxed, at 0 K", "program": "dft", "known_error": "In our tests of r²SCAN on three strongly magnetic metals, the net moment's fall with pressure was within 12% of the measured one in two of them, but three times too small in YFe₂, and in 29 crystals whose d ln m/d ln V was 1 or more, another meta-GGA found no magnetic order in half, and typically differed by a factor of two in the rest."}, "notes": ["The values leave out spin–orbit coupling.", "The remaining notes are on the crystal's structure and ground state.", "r²SCAN puts the magnetic metals Cr, Fe and Co too low in energy beside many of their compounds, so one that has been made can seem unstable, most of all where that element is among its competing phases.", "r²SCAN can give a metal moments that are too large, or that the real one lacks, and can choose the wrong order."], "values": {"log_moment_slope_with_log_volume": 3.2, "hydrostatic_bulk_modulus_GPa": 86.1}, "structure": {"cell": {"a": 4.4, "b": 4.391, "c": 10.025, "beta": 92.55}, "sites": [["Y", "2e", 0.2424, 0.25, 0.2649], ["Co", "2e", 0.2279, 0.25, 0.8732], ["Co", "2e", 0.7269, 0.25, 0.4999], ["Sn", "2e", 0.2441, 0.25, 0.6285], ["Sn", "2e", 0.744, 0.25, 0.0001]], "relaxed_in": "r²SCAN", "starting_structure": "a guess, made by putting other elements into a known structure and scaling its cell"}, "ground_state": {"method": "r²SCAN", "program": "dft", "energy_above_hull_meV_per_atom": 179, "magnetic_order": "antiferromagnetic"}, "notes_on_the_results": {"notes": ["With 2% less and more volume (steps of 0.02 in ln V), and the shape and atoms relaxed, in the same magnetic order, the pressure changes by +1.84 and −1.61 GPa, which is a bulk modulus of 86.1 GPa. Each 1% of volume changes a by 0.35%, b by 0.28% and c by 0.38%, and the angles too.", "The integral of the spin density's size, which is 0.55 μB per atom, changes by −6.51% when squeezed and by +6.30% when stretched, so d ln m/d ln V is 3.20.", "The remaining notes are on the crystal's structure and ground state.", "The crystal's relaxation began in space group P4/nmm with 10 atoms in the primitive cell, and didn't keep that symmetry."]}, "run_times": {"this_property": ["r²SCAN relaxation in a fixed cell, 9 runs (20 atoms, 240 k-points, spin-polarised): from 41 s (2 steps) to 4.1 min (4 steps) on 16 vCPUs, summing to 22 min."]}}